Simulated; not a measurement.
{"step": "SiH4* → SiH3* + H*", "covered_by": "(Cp)*, 3 in the cell, or 1.9 a nm²", "abbreviations": {"Cp": "cyclopentadienyl, C5H5"}, "face": "CoSi(100)", "about": "Part of a network of reactions for the thermal atomic layer deposition of CoSi on itself. The slab was cut from the crystal at rev-vdW-DF2's lattice (a = 4.419 Å), and is 7.5 Å thick, with its lowest 50% of atoms held and Co and Si outermost. In rev-vdW-DF2 it had the lowest surface energy, by only 1 to 3%, of 29 endings of 6 low-index faces that aren't polar, each in its smallest cell, at chemical potentials midway between those of the film's equilibria with its two neighbouring solids. In rev-vdW-DF2's tests of this slab with Cl, CO and an adatom, a finer k-mesh than the energies' moved an energy of adsorption by up to 0.008 eV (0.5%), a wider cell (where the site was the same) by 0.005 eV (0.3%), and more held layers by 0.01 eV (0.7%), where the percentages are of those energies' mean size. The clean slab has no moment in rev-vdW-DF2, but r²SCAN+rVV10 has a magnetic state that is 20 meV an atom lower, which isn't used.", "method": "Plane-wave PAW DFT in our DFT code. rev-vdW-DF2 made the structures and vibrations, from starts that learned potentials proposed, and r²SCAN+rVV10, optB88-vdW and RPBE are single points on those structures. optB88-vdW is close kin to rev-vdW-DF2, so their agreement shows little. RPBE has no dispersion, so it binds large fragments too weakly, to the slab and to each other. A star marks what is adsorbed. Energies are electronic, with no zero-point energy unless they say so. PET-MAD ran with D3 dispersion. The slab is Co64Si64, with its lowest 64 atoms held, in a cell of 1.56 nm² by 25 Å, with a dipole correction. Its k-mesh is 2×2 shifted for structures and 2×2 shifted for energies, which are extrapolated from a Gaussian smearing of 0.2 eV. Each energy had a search for lower electronic states. rev-vdW-DF2's also tested for a magnet, and the other methods have spin only where it found one. In a bond or a structure the slab's atoms are marked (s) and the layer's (l), and z is from the slab's highest atom under the layer alone. Atoms count as bonded within 1.22 times the sum of their covalent radii plus 0.1 Å, and hollows of different stacking aren't told apart. Wavenumbers are with the slab held still, so by the reduced mass the stretch of a bond to one of its atoms is too low, by up to about half where that atom is much the lighter. The layer is held still too, so the stretch of a heavy atom's bond to one of its light atoms can be several times too low. The layer's copies are spectators, and whatever the equation names is added to them. Every structure has that same count, which stay whole on the slab but are arranged anew, and its energy is taken against the layer alone, as its own search arranged it, which needn't be the lowest way. What is added can squeeze the spectators into the rest of a small cell, which can cost more than on a wide face at this coverage. Only a metal atom that is added, bare or in a complex, may bond to spectators, and not if one of its ligands is their like. Any other bond to one counts as another species, and so as another step. Whether such a layer would form, or last at a process's temperature, isn't tested here. Each reactant and product is at its lowest found, in a cell of its own with the whole layer. But SiH4* was sought by landing the free molecule, so a lower form may lie behind a barrier. A path may pass through such a form, and the values still count from the given one.", "the_layer_alone_in_rev-vdW-DF2": {"copies_by_their_bonds": {"C to 1 Co (×2); C to 1 Si": 3}}, "search": "The learned potential PET-MAD began 18 scans and 40 guesses with the bonds half made, tried tops in 96 further arrangements of the spectators, and refined the lowest. DFT tried 3 of its lowest paths, and a lower one may exist. Moves between sites, of the spectators too, are taken to be faster than the step.", "known_errors": ["Against 15 barriers of small molecules on Ru, Rh, Ir and NiAl, derived from measurements (three are those of functionals that match molecular beams, one of them RPBE), the mean absolute error was 0.41 eV (46% of the mean size) in rev-vdW-DF2, 0.50 (55%) in r²SCAN+rVV10, 0.35 (39%) in optB88-vdW and 0.16 (18%) in RPBE. On average rev-vdW-DF2 put the 7 from the gas 0.56 eV (77%) too low, the 5 splittings on the surface 0.29 eV (31%) too low and the 3 recombinations 0.28 eV (22%) too high. In rev-vdW-DF2, 29 differences between them of over 0.2 eV (0.87 on average) were 58% off, and 86% had the right sign. So rev-vdW-DF2 missed our pass mark (0.2 eV and 25%, with differences under 50% off and 85% right in sign). RPBE met it. Trends between faces are barely tested. No measured case had a halogen, a precursor or a large ligand, or was on Mo or a silicide.", "That check is of clean faces. Among spectators only two values were checked, water's binding among O on Ru and CO's barrier to burning among O on Rh (with 0.44 of a layer, against the measured 0.5), and the mean absolute error was 0.18 eV (20% of the mean size) in rev-vdW-DF2, 0.33 (37%) in r²SCAN+rVV10, 0.18 (21%) in optB88-vdW and 0.27 (30%) in RPBE. These are too few for a pass.", "A lower arrangement may exist. A fragment that is no step's reactant has seldom had such a start.", "Of 161 random states and tops on covered faces, a search twice as long from another seed found one lower by over 0.1 eV for 29 (18%), by 1.12 eV at most, and only a higher one for 25. It found one for 1 of the 2 that had none.", "In 14 random cases with no spin in the narrower cells, VASP's r²SCAN+rVV10 gave the saddles' heights over their two ends within 0.008 eV of this program's on average (1.0% of their mean size), and 0.04 eV at worst."], "outcome": "The top is a saddle that was converged on DFT's forces, with a negative curvature along its mode. DFT relaxations from its two sides gave the structures before and after it. Those could stop at 0.05 eV/Å, so either may be a shelf and no true minimum.", "top_above_the_reactants_eV": {"covered": {"rev-vdW-DF2": 0.15, "r²SCAN+rVV10": 0.19, "optB88-vdW": 0.16, "RPBE": 0.21, "range": "0.06 eV, 34% of their mean size (0.04 eV without RPBE)"}}, "top_above_the_free_molecule_eV": {"covered": {"rev-vdW-DF2": -1.0, "r²SCAN+rVV10": -1.14, "optB88-vdW": -0.93, "RPBE": -0.38, "range": "0.76 eV, 88% of their mean size (0.21 eV without RPBE)", "signs": "agree"}, "clean": {"rev-vdW-DF2": -0.98, "r²SCAN+rVV10": -1.15, "optB88-vdW": -0.89, "RPBE": -0.4}}, "top_above_the_products_eV": {"covered": {"rev-vdW-DF2": 0.54, "r²SCAN+rVV10": 0.69, "optB88-vdW": 0.45, "RPBE": 0.4, "range": "0.29 eV, 56% of their mean size (0.24 eV without RPBE)"}, "clean": {"rev-vdW-DF2": 0.45, "r²SCAN+rVV10": 0.59, "optB88-vdW": 0.33, "RPBE": 0.37}}, "reaction_energy_eV": {"covered": {"rev-vdW-DF2": -0.39, "r²SCAN+rVV10": -0.5, "optB88-vdW": -0.28, "RPBE": -0.19, "range": "0.31 eV, 91% of their mean size (0.22 eV without RPBE)", "signs": "agree"}}, "rise_of_the_top_from_the_clean_face_eV": {"rev-vdW-DF2": -0.02, "r²SCAN+rVV10": 0.0, "optB88-vdW": -0.05, "RPBE": 0.02, "range": "0.07 eV, of values near zero (0.05 eV without RPBE)", "signs": "too near zero to tell"}, "entrance": "PET-MAD pressed the molecule through the layer onto the slab and lifted it off in several ways, and DFT relaxed only the highest point of the lowest one or two, with the height of its centre held and springs that keep its bonds from stretching far, which can raise it. A point whose layer then moved by over 0.8 Å is passed over, so the easiest way in may be lower. It lay 4.1 Å from the slab, and at -0.18 eV against the free molecule in rev-vdW-DF2. So no clear barrier over the gas was seen, but the potential may hide one further in.", "rates": {"about": "By transition-state theory, at kT/h over the highest in free energy of the top and the two sides, with no tunnelling, diffusion or count of equivalent paths. Where two fragments meet, a constant is per site, and is to be multiplied by both coverages. The adsorbate's atoms vibrate harmonically on a rigid slab, with imaginary modes and those under 50 cm⁻¹ raised to that, which understates the entropy of what is loosely bound. They leave out the layer's own vibrations and the entropy of its arrangements.", "°C": [200, 300, 400], "forward": {"rev-vdW-DF2_zero_point_change_to_the_top_eV": -0.07, "rev-vdW-DF2_prefactor_over_the_top_at_300_°C_per_s": "1.7e+13", "log10_rate_constant_per_s": {"rev-vdW-DF2": [12.3, 12.6, 12.7], "r²SCAN+rVV10": [11.9, 12.2, 12.4], "optB88-vdW": [12.1, 12.4, 12.6], "RPBE": [11.7, 12.0, 12.2], "range": [0.6, 0.6, 0.5], "range_without_RPBE": [0.4, 0.4, 0.3]}}, "backward": {"rev-vdW-DF2_zero_point_change_to_the_top_eV": -0.02, "rev-vdW-DF2_prefactor_over_the_top_at_300_°C_per_s": "7.5e+13", "log10_rate_constant_per_s": {"rev-vdW-DF2": [8.3, 9.4, 10.1], "r²SCAN+rVV10": [6.7, 8.0, 8.9], "optB88-vdW": [9.3, 10.2, 10.8], "RPBE": [9.8, 10.5, 11.1], "range": [3.1, 2.5, 2.2], "range_without_RPBE": [2.6, 2.2, 1.9]}}, "from_the_gas": {"about": "Of an ideal gas that is trapped at every collision, and then either leaves or takes this step, on 15 sites a nm². It assumes a free way to where the path begins, which may be a ready hole in the layer, so the real chance may be orders of magnitude lower.", "collisions_per_site_and_s_at_10_Pa": [14000.0, 13000.0, 12000.0], "log10_chance_per_collision_if_the_way_in_is_free": {"rev-vdW-DF2": [0.0, 0.0, 0.0], "r²SCAN+rVV10": [0.0, 0.0, 0.0], "optB88-vdW": [0.0, 0.0, 0.0], "RPBE": [0.0, 0.0, 0.0], "range": [0.0, 0.0, 0.0], "range_without_RPBE": [0.0, 0.0, 0.0]}}}, "in_rev-vdW-DF2": {"apart": {"SiH4*": "Si to 1 Co; H to 1 Co", "H*": "H to 1 Co", "SiH3*": "Si to 2 Co and 2 Si; H to 1 Co"}, "along_the_path": {"before": {"eV_against_the_top_on_the_structures_mesh": -0.15, "parting_Si1–H2_Å": 1.83, "bonded": "Si to 1 Co; H to 1 Co"}, "top": {"eV_against_the_top_on_the_structures_mesh": 0.0, "parting_Si1–H2_Å": 2.28, "bonded": "Si to 1 Co; H to 1 Co"}, "after": {"eV_against_the_top_on_the_structures_mesh": -0.02, "parting_Si1–H2_Å": 2.54, "bonded": "Si to 1 Co; H to 2 Co"}}, "at_the_top": {"bonds_to_the_slab_Å": {"Si1–Co(s)": [2.28], "H2–Co(s)": [1.53]}, "own_bonds_Å": {"Si1–H3": 1.51, "Si1–H4": 1.52, "Si1–H5": 1.51}, "bader_charge_e": -0.14, "bader_charges_e": {"Si1": 2.02, "H2": -0.17, "H3": -0.66, "H4": -0.66, "H5": -0.66}, "work_function_eV": {"the_layer_alone": 4.33, "with_it": 4.52}, "wavenumbers_cm-1": "406i 49 79 145 277 347 513 529 878 908 915 1756 1999 2059 2074", "to_the_nearest_spectators_Å": ["H2–H(l) 2.59", "H3–H(l) 2.84", "H3–H(l) 4.92"], "structure_Å": "Si1 0.00 0.00 2.13; H2 1.78 -0.17 0.72; H3 0.50 -1.14 2.99; H4 -1.47 0.09 2.50; H5 0.59 1.26 2.72; Co(s) 0.48 -0.21 -0.08; H(l) 3.70 0.25 2.42; H(l) 1.19 -3.88 2.71; H(l) 4.80 -3.53 2.72"}}, "notes": ["Some of the clean face's values are from a cell of another width.", "On the clean face, the saddle's mode hardly changes the reacting Si–H distance, so it's mainly another motion, such as a turn, a slide or an approach to the slab."], "run_times": ["a search for a fragment's layers with the learned potential PET-MAD (228 atoms): 5,561 s on 16 vCPUs (AMD EPYC).", "anneals by molecular dynamics, and relaxations with a learned potential, and not DFT (158 atoms): 165 s on one shared H100.", "relaxations with a learned potential, and not DFT (158 atoms): 2 s on one shared H100.", "rev-vdW-DF2 relaxation of a slab in our DFT code, 4 runs (158 atoms): 248 to 273 s each on 16 vCPUs (AMD EPYC).", "rev-vdW-DF2 single point on a slab in our DFT code, with a search for lower electronic states, 3 runs (158 to 163 atoms): 77 to 3,069 s each on 16 vCPUs (AMD EPYC, Intel Xeon).", "a search for a fragment's poses with the learned potential PET-MAD (133 atoms): 581 s on 16 vCPUs (AMD EPYC).", "a search for a step's saddles with the learned potential PET-MAD, 2 runs (133 to 163 atoms): 1,273 to 3,600 s each on 16 vCPUs (AMD EPYC, Intel Xeon).", "a search for a fragment's poses among spectators with the learned potential PET-MAD (163 atoms): 1,773 s on 16 vCPUs (Intel Xeon).", "rev-vdW-DF2 search for a saddle and its ends in our DFT code, with the learned potential PET-MAD choosing the steps (163 atoms): 1,979 s on 16 vCPUs (AMD EPYC).", "r²SCAN+rVV10 single point on a slab in our DFT code, with a search for lower electronic states, 2 runs (158 to 163 atoms): 296 to 459 s each on 16 vCPUs (AMD EPYC, Intel Xeon).", "optB88-vdW single point on a slab in our DFT code, with a search for lower electronic states, 2 runs (158 to 163 atoms): 69 to 77 s each on 16 vCPUs (AMD EPYC).", "RPBE single point on a slab in our DFT code, with a search for lower electronic states, 2 runs (158 to 163 atoms): 49 s each on 16 vCPUs (AMD EPYC).", "rev-vdW-DF2 force constants of an adsorbate by finite differences in our DFT code (163 atoms): 914 s on 16 vCPUs (AMD EPYC)."]}